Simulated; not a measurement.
{"formula": "CrPd8Au2", "space_group": "C2/m", "property": "magnetocrystalline anisotropy and orbital moments", "method": {"name": "r²SCAN with spin–orbit coupling, in the projected form, by second variation, summed by tetrahedra", "program": "dft", "known_error": "On 20 ferromagnetic metals in our tests, given their measured structures and orders, it had the measured easy direction for 16 and the anisotropy constant within a factor of two for 10, but another order can reverse its sign. r²SCAN has no unique form for spins that can tilt. On 60 random magnets with small cells, in the DFT code but with smearing, older PAW data and coarser k-meshes, the spin–orbit part in its multicollinear form, which we trust less, differed from the projected form's by a median of 21%, and had the other sign for 6. In the projected form, second variation came within 10% of self-consistent runs for 56 of the 58 of those that had both."}, "notes": ["With so heavy an element, second variation can be a third off a self-consistent result.", "The anisotropy is for 0 K, and includes the dipolar energy. We haven't tested the orbital moments against measurements.", "An element's sites are numbered as they come in the structure.", "The remaining notes are on the crystal's structure and ground state.", "r²SCAN puts the magnetic metals Cr, Fe and Co too low in energy beside many of their compounds, so one that has been made can seem unstable, most of all where that element is among its competing phases.", "r²SCAN can give a metal moments that are too large, or that the real one lacks, and can choose the wrong order."], "caution": "The crystal's structure or ground state is in some doubt; see the notes after the results.", "values": {"anisotropy_constant_MJ_per_m3": 0.2, "anisotropy_energy_meV_per_magnetic_atom": 0.21, "easy_axis": "[−0.02 0 1]", "hard_axis": "[1 0 0.69]", "direction_is_clear_of_the_k_point_error": true, "spin_magnetisation_T": 0.18, "orbital_moments_μB": {"spins along [−0.02 0 1]": {"Cr": 0.036, "Pd1": 0.011, "Pd2": 0.022, "Pd3": 0.032, "Pd4": 0.034}, "spins along b": {"Cr": 0.038, "Pd1": 0.025, "Pd2": 0.019, "Pd3": 0.022, "Pd4": 0.027}}}, "structure": {"cell": {"a": 14.181, "b": 3.947, "c": 6.248, "beta": 105.7}, "sites": [["Cr", "2a", 0, 0, 0], ["Pd", "4i", 0.0874, 0, 0.4444], ["Pd", "4i", 0.1785, 0, 0.9087], ["Pd", "4i", 0.3683, 0, 0.8272], ["Pd", "4i", 0.4555, 0, 0.2719], ["Au", "4i", 0.2737, 0, 0.3609]], "relaxed_in": "r²SCAN", "starting_structure": "a calculated one from the Alexandria database"}, "ground_state": {"method": "r²SCAN", "program": "dft", "energy_above_hull_meV_per_atom": 9, "magnetic_order": "ferromagnetic", "kind_of_order_is_decided_in_this_method": false}, "notes_on_the_results": {"notes": ["Spin–orbit coupling is added to the collinear state by second variation. In r²SCAN the spin moments within atomic spheres are Cr 3.21, Pd1 −0.11, Pd2 −0.11, Pd3 −0.11, Pd4 −0.12 μB.", "The easiest direction is [−0.02 0 1]. Spins along b cost 0.212 meV per magnetic atom more, and along [1 0 0.69], the hardest, 0.738. The barrier between the first two is K = 0.201 MJ/m³, to within about 0.044 from the k-points and how they are summed.", "In meV per magnetic atom, the energy along b less that along [−0.02 0 1] is made of +0.188 from spin–orbit coupling in second variation with smearing, +0.047 from removing the smearing and −0.023 from the dipolar fields between the atoms (without a sample's shape). Half the change in each element's spin–orbit energy is Cr +0.056, Pd −0.085, Au +0.094. That splits what two elements cause together equally between them, and would add up to the first part if second order were exact. Here the shares add up to +0.065, which is far from it, so they are at best a rough guide to which element causes the anisotropy.", "Orbital moments are means over a site's atoms, projected on orthogonalised (Löwdin) atomic orbitals, in second variation, and positive where parallel to the atom's spin.", "The anisotropy field 2|K|/M would be 2.82 T and the hardness 2.80, but no field, magnetic hardness or energy product is given as a value where μ₀M is under 0.2 T.", "The dipolar part is summed over the spin density of the run without spin–orbit coupling. It leaves out each atom's field on itself, taking an atom to be all the points that lie nearest to it.", "In its projected form, r²SCAN sees the spin density only along the direction that is being tested, so a tilt of the spins away from that direction has no exchange field.", "The finest k-mesh has 6,075 points. The directions' energies are summed on it by tetrahedra, which have no smearing but converge more slowly with the k-mesh. The density, the spin and orbital moments and the elements' shares have a Gaussian smearing of 0.1 eV. The PAW data and the cutoff, of 528 eV, are the defaults of the DFT code.", "The remaining notes are on the crystal's structure and ground state.", "The magnetic order is undecided, since the lowest states are too close to rank with confidence."]}, "run_times": {"this_property": ["r²SCAN single point (11 atoms, 225 k-points, spin-polarised): 34 s on 8 vCPUs (Intel Xeon).", "NumPy and SciPy, dipolar sum over the spin density: 5 s on 8 vCPUs (Intel Xeon).", "r²SCAN single point with force-theorem magnetic anisotropy, continued from the converged state, 2 runs (11 atoms, 225 k-points, spin-polarised): 4.8 min (1,800-point k-mesh for the non-self-consistent bands) and 12 min (6,075-point k-mesh for the non-self-consistent bands) on 8 vCPUs (Intel Xeon).", "Together these used 2.3 vCPU-hours."]}}